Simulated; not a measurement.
{"formula": "Ti2V2Ir", "space_group": "I4/mmm", "property": "Mössbauer parameters", "of": {"nucleus": "193Ir"}, "method": {"name": "r²SCAN", "program": "dft", "known_error": "These runs use the DFT code's usual PAW data, as the ground state did."}, "notes": ["The hyperfine field rests on the calculated magnetic order, leaves out its orbital and dipolar parts, which can be as large, and isn't given as a value. It has hardly been tested at this nucleus, and may be several times off.", "Spin–orbit coupling is left out, which can move the gradients at and beside Ir. In our tests it moved some heavy elements' by next to nothing, and Bi's in Bi₂Se₃ by over half.", "The gradients are those of the magnetic state, whose order, uneven filling of the orbitals or slight distortion can give a site a gradient or an asymmetry that the structure's symmetry forbids."], "caution": "The crystal's structure or ground state is in some doubt; see the notes after the results.", "values": {"sites": {"Ir": {"isomer_shift_mm_per_s": 1.37, "quadrupole_splitting_mm_per_s": -2.98, "Vzz_1e21_V_per_m2": -19.3, "asymmetry": 0.08, "Vzz_axis": "along c", "contact_hyperfine_field_T": null}}}, "structure": {"cell": {"a": 3.076, "c": 15.436}, "sites": [["Ti", "4e", 0, 0, 0.3975], ["V", "4e", 0, 0, 0.206], ["Ir", "2a", 0, 0, 0]], "relaxed_in": "r²SCAN", "starting_structure": "a calculated one from the Alexandria database"}, "ground_state": {"method": "r²SCAN", "program": "dft", "energy_above_hull_meV_per_atom": 54, "magnetic_order": "antiferromagnetic"}, "notes_on_the_results": {"notes": ["The parameters are for atoms at rest. Velocities are for the γ ray of 73 keV. The splitting has the sign of eQVzz, for the ground level's tabulated quadrupole moment Q of +751 mb (Stone, IAEA, INDC(NDS)-0833, 2021).", "At Ir the calculation gives a contact hyperfine field of zero.", "By Löwdin's projections in the DFT code, Ir's d orbitals hold 8.02 electrons, and dxy + dx²−y² − (dxz + dyz)/2 − dz² is +0.01, with z along the axis of Vzz. These counts move charge from anions to cations, so they compare only between sites with like neighbours, and to about 0.03 electron. A positive imbalance makes Vzz more positive, but uneven p orbitals, which aren't counted, often outweigh it.", "The isomer shift is against Ir metal, from the density at the nucleus by a straight line that is fitted to the measured shifts of 7 sites. So few sites make the known error itself unsure, and five of them are complex ions, which we calculated in salts of our own choice.", "The remaining notes are on the crystal's structure and ground state.", "DFT often gives a metal weak moments that the real one lacks, so this one's may not be real.", "In its magnetic order, a distortion strains the crystal by up to 0.6%, which is averaged out in the structure that is given."]}, "run_times": {"this_property": ["r²SCAN single point with electric field gradients (10 atoms, 2,688 k-points, spin-polarised): 5.9 min on 16 vCPUs (Intel Xeon).", "r²SCAN single point with electric field gradients on a coarser k-mesh as a check (10 atoms, 1,350 k-points, spin-polarised): 2.2 min on 16 vCPUs (Intel Xeon).", "r²SCAN single point (10 atoms, 800 k-points, spin-polarised): 46 s on 16 vCPUs (AMD EPYC).", "Together these used 2.4 vCPU-hours."]}}